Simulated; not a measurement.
{"series": "Exchange of hydroxide, oxide or water for C₆H₆O, to give M(VI) with 1 × phenolate, at a net charge of −2", "what_changes": "the element M", "about": "These values are gathered from the members' own records, and the series may have further members that aren't given here. A pair of members is compared in the methods that have both. The methods disagree on it if two put it in opposite orders, each by more than any stated margin, and it's otherwise too close to tell if one is within that margin. Signs are counted likewise. A percentage is null where the mean size is within the margin. Agreement between methods doesn't show that they're right.", "quantities": [{"quantity": "log₁₀ K of exchange, with 12 outer waters", "methods_and_checks": ["Single points in def2-TZVPD and SMD water, with any CCSD(T) in a local approximation (DLPNO) and near its basis limit, on B3LYP-D4's structures and vibrations of the lowest forms that a learned potential proposed, at 25 °C. Any CCSD(T) has ωB97M-V's outer waters. All methods share their arrangements, which scatter by about 6 kJ/mol a solute, so small differences between members may be chance. We found too few measured constants of this sort to check it. As a rough guide, this is the check of our binding constants. Against 553 binding constants that were measured, or follow from measured constants, ωB97M-V's values with 12 outer waters were 2.5 powers of ten off on average (50% of their mean size), with a mean error of +1.8.", "The local approximation can err more for a metal's oxo ions than for other species. On seven such reactions it was within 0.04 eV of canonical CCSD(T) for four, and off by 1.0, 2.2 and 2.3 powers of ten for the rest, the last being for HMnO₄'s pKa with no outer waters, which it puts at −2.0 against the canonical −4.3 (about 50% off)."], "members": [{"member": "Mo", "note": "[MoO₄]²⁻ + C₆H₆O ⇌ [MoO₃(C₆H₅O)(OH)]²⁻.", "ωB97M-V": -5.6, "PBE0-D3(BJ)": -7.2, "r²SCAN-D4": -6.1, "CCSD(T)": -4.0}, {"member": "W", "note": "[WO₄]²⁻ + C₆H₆O ⇌ [WO₃(C₆H₅O)(OH)]²⁻.", "ωB97M-V": -3.2, "PBE0-D3(BJ)": -5.7, "r²SCAN-D4": -4.3, "CCSD(T)": -3.0}], "agreement": {"margin": 0.5, "all methods": {"on_each_member's_sign": {"agree": 2, "disagree": 0}, "on_each_pair's_order": {"agree": 1, "disagree": 0}}, "PBE0-D3(BJ) against ωB97M-V": {"on_each_member's_sign": {"agree": 2, "disagree": 0}, "on_each_pair's_order": {"agree": 1, "disagree": 0}, "mean_difference": -2.05, "mean_absolute_difference_as_percent_of_the_mean_size": 46.6, "mean_absolute_difference_in_changes_between_members_as_percent_of_their_mean_size": 37.5}, "r²SCAN-D4 against ωB97M-V": {"on_each_member's_sign": {"agree": 2, "disagree": 0}, "on_each_pair's_order": {"agree": 1, "disagree": 0}, "mean_difference": -0.8, "mean_absolute_difference_as_percent_of_the_mean_size": 18.2, "mean_absolute_difference_in_changes_between_members_as_percent_of_their_mean_size": 25.0}, "CCSD(T) against ωB97M-V": {"on_each_member's_sign": {"agree": 2, "disagree": 0}, "on_each_pair's_order": {"agree": 1, "disagree": 0}, "mean_difference": 0.9, "mean_absolute_difference_as_percent_of_the_mean_size": 20.5, "mean_absolute_difference_in_changes_between_members_as_percent_of_their_mean_size": 58.3}}}, {"quantity": "log₁₀ K of exchange, with no outer waters", "methods_and_checks": ["Single points in def2-TZVPD and SMD water, with any CCSD(T) in a local approximation (DLPNO) and near its basis limit, on B3LYP-D4's structures and vibrations of the lowest forms that a learned potential proposed, at 25 °C. Each species' form was chosen by ωB97M-V, allowing for outer waters, and so needn't be its lowest without them, or in another method. We found too few measured constants of this sort to check it. As a rough guide, this is the check of our binding constants. Against 553 binding constants that were measured, or follow from measured constants, ωB97M-V's values with no outer waters were 9.3 powers of ten off on average (185% of their mean size), with a mean error of +9.3.", "The local approximation can err more for a metal's oxo ions than for other species. On seven such reactions it was within 0.04 eV of canonical CCSD(T) for four, and off by 1.0, 2.2 and 2.3 powers of ten for the rest, the last being for HMnO₄'s pKa with no outer waters, which it puts at −2.0 against the canonical −4.3 (about 50% off)."], "members": [{"member": "Mo", "note": "[MoO₄]²⁻ + C₆H₆O ⇌ [MoO₃(C₆H₅O)(OH)]²⁻.", "ωB97M-V": -7.9, "PBE0-D3(BJ)": -8.3, "r²SCAN-D4": -6.7, "LC-ωPBE-D3(BJ)": -8.3, "CCSD(T)": -6.3}, {"member": "W", "note": "[WO₄]²⁻ + C₆H₆O ⇌ [WO₃(C₆H₅O)(OH)]²⁻.", "ωB97M-V": -5.8, "PBE0-D3(BJ)": -6.2, "r²SCAN-D4": -4.8, "LC-ωPBE-D3(BJ)": -6.1, "CCSD(T)": -5.6}], "agreement": {"margin": 0.5, "all methods": {"on_each_member's_sign": {"agree": 2, "disagree": 0}, "on_each_pair's_order": {"agree": 1, "disagree": 0}}, "PBE0-D3(BJ) against ωB97M-V": {"on_each_member's_sign": {"agree": 2, "disagree": 0}, "on_each_pair's_order": {"agree": 1, "disagree": 0}, "mean_difference": -0.4, "mean_absolute_difference_as_percent_of_the_mean_size": 5.8, "mean_absolute_difference_in_changes_between_members_as_percent_of_their_mean_size": 0.0}, "r²SCAN-D4 against ωB97M-V": {"on_each_member's_sign": {"agree": 2, "disagree": 0}, "on_each_pair's_order": {"agree": 1, "disagree": 0}, "mean_difference": 1.1, "mean_absolute_difference_as_percent_of_the_mean_size": 16.1, "mean_absolute_difference_in_changes_between_members_as_percent_of_their_mean_size": 9.5}, "LC-ωPBE-D3(BJ) against ωB97M-V": {"on_each_member's_sign": {"agree": 2, "disagree": 0}, "on_each_pair's_order": {"agree": 1, "disagree": 0}, "mean_difference": -0.35, "mean_absolute_difference_as_percent_of_the_mean_size": 5.1, "mean_absolute_difference_in_changes_between_members_as_percent_of_their_mean_size": 4.8}, "CCSD(T) against ωB97M-V": {"on_each_member's_sign": {"agree": 2, "disagree": 0}, "on_each_pair's_order": {"agree": 1, "disagree": 0}, "mean_difference": 0.9, "mean_absolute_difference_as_percent_of_the_mean_size": 13.1, "mean_absolute_difference_in_changes_between_members_as_percent_of_their_mean_size": 66.7}}}, {"quantity": "the product's shortest bond from the centre to that ligand, in Å", "methods_and_checks": ["B3LYP-D4 in C-PCM water, with no outer waters. Each species' form was chosen by ωB97M-V, allowing for outer waters, and so needn't be its lowest without them, or in another method."], "members": [{"member": "Mo", "note": "In [MoO₃(C₆H₅O)(OH)]²⁻.", "B3LYP-D4": 2.232}, {"member": "W", "note": "In [WO₃(C₆H₅O)(OH)]²⁻.", "B3LYP-D4": 2.19}]}]}